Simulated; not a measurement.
{"formula": "TiPtGe", "space_group": "F-43m", "property": "Seebeck coefficient against doping and temperature", "of": {"carriers": "holes"}, "method": {"name": "Boltzmann equation at a constant relaxation time, on r²SCAN's bands with spin–orbit coupling", "program": "The DFT code and BoltzTraP2 26.3.1", "known_error": "In our tests on 18 doped crystals with gaps under 1 eV in r²SCAN, it missed 76 measured coefficients by 24 μV/K in the median, and nine in ten by under 100."}, "notes": ["BoltzTraP2 interpolated the bands from 106 k-points that symmetry leaves distinct, and misses further points near the edges by about 2 meV.", "Each mass is that of one parabolic band with as many holes and the same conductivity or Seebeck coefficient. Those are of the holes alone, and count the undoped crystal's own among them.", "While one sign of carrier conducts, the coefficient depends on how the relaxation time changes with energy, and not on its length. The second set of values has scattering in proportion to the density of states, which in doped crystals missed measurements by more, nearly always falling short, and sometimes had the wrong sign.", "Doping only moves the Fermi level in the static crystal's bands, which is crude at 10²¹ per cm³. Phonon drag and polarons are left out, and whether the crystal can be so doped or so heated isn't calculated.", "The remaining notes are on the crystal's structure and ground state.", "In an intermetallic compound, boride, carbide or silicide of a transition metal, the gap in r²SCAN can be too wide as well as too narrow.", "With spin–orbit coupling a gap in r²SCAN is usually too narrow, so it needn't be nearer the real one than the gap without."], "caution": "Some of these results are doubtful; see the notes after them.", "structure": {"cell": {"a": 5.948}, "sites": [["Ti", "4a", 0, 0, 0], ["Pt", "4c", 0.25, 0.25, 0.25], ["Ge", "4b", 0.5, 0.5, 0.5]], "relaxed_in": "r²SCAN", "starting_structure": "a calculated one from the Materials Project"}, "values": {"net_doping_per_cm3": [1e+18, 1e+19, 1e+20, 1e+21], "seebeck_coefficient_microvolt_per_K": {"300 K": [585, 388, 199, 65], "600 K": [681, 484, 289, 123], "900 K": [264, 530, 350, 172]}, "seebeck_coefficient_with_scattering_by_density_of_states_microvolt_per_K": {"300 K": [530, 333, 151, 34], "600 K": [620, 424, 230, 70], "900 K": [166, 458, 281, 104]}, "conductivity_over_relaxation_time_1e18_per_ohm_m_s": {"300 K": [0.023, 0.23, 2.3, 20], "600 K": [0.021, 0.21, 2.1, 19], "900 K": [0.044, 0.2, 1.9, 18]}, "undoped_seebeck_coefficient_microvolt_per_K": {"600 K": -208, "900 K": -53}, "undoped_seebeck_coefficient_with_scattering_by_density_of_states_microvolt_per_K": {"600 K": -368, "900 K": -118}, "undoped_conductivity_over_relaxation_time_1e18_per_ohm_m_s": {"600 K": 0.00098, "900 K": 0.04}, "undoped_carriers_of_each_sign_per_cm3": {"600 K": 1.8e+16, "900 K": 9.5e+17}, "fermi_level_below_the_valence_band_top_eV": {"300 K": [-0.11, -0.05, 0.02, 0.16], "600 K": [-0.28, -0.16, -0.03, 0.14], "900 K": [-0.44, -0.29, -0.11, 0.11]}, "conductivity_mass_in_electron_masses": {"300 K": [1.2, 1.2, 1.2, 1.4], "600 K": [1.3, 1.3, 1.3, 1.5], "900 K": [1.4, 1.4, 1.4, 1.6]}, "seebeck_mass_in_electron_masses": {"300 K": [2.0, 2.0, 2.1, 2.2], "600 K": [2.1, 2.2, 2.2, 2.3], "900 K": [2.3, 2.3, 2.3, 2.5]}, "highest_power_factor_over_relaxation_time_1e10_W_per_m_K2_s": {"300 K": 10, "600 K": 29, "900 K": 54}, "doping_at_that_power_factor_per_cm3": {"300 K": 3e+20, "600 K": 1e+21, "900 K": 1e+21}, "seebeck_coefficient_at_that_power_factor_microvolt_per_K": {"300 K": 130, "600 K": 123, "900 K": 172}, "gap_of_these_bands_eV": 0.96}, "ground_state": {"method": "r²SCAN", "program": "dft", "energy_above_hull_meV_per_atom": 0, "magnetic_order": "none"}, "notes_on_the_results": {"notes": ["The undoped crystal's own electrons and holes change the coefficient by 10 μV/K or more up to 10¹⁹ per cm³ at 900 K, and the second set's often at heavier doping and lower temperature too. Those values hang on the gap, and on giving electrons and holes the same relaxation time.", "The bands have a gap of 0.96 eV, against a gap of 1.09 eV without spin–orbit coupling.", "Within 0.3 eV of their top, the valence bands have maxima at Γ (one valley, shared by 2 bands).", "The undoped values hang on the gap, and the coefficient above all on the assumption that electrons and holes have the same relaxation time. At 600 K they hold only for a perfect crystal, since a real one's defects can outnumber so few carriers. At 300 K the gap is too wide for the sums to give them.", "The highest power factor is sought among the dopings of 10¹⁷ to 10²¹ per cm³ that give the coefficient the carriers' own sign, and leave the Fermi level within 0.5 eV of the gap. At 600 and 900 K it is still rising at one of those limits."]}, "run_times": {"this_property": ["r²SCAN+SOC single point with band energies, 3 runs (3 atoms, 6×6×6 k-mesh): from 10 s (bands at 29 k-points) to 15 s (bands at 82 k-points) on 4 vCPUs (AMD EPYC), summing to 36 s.", "BoltzTraP2, band interpolation and Boltzmann transport (3 atoms, 14 bands, 106 irreducible k-points): 22 s on 4 vCPUs (AMD EPYC).", "BoltzTraP2, band interpolation and search for valleys (3 atoms, 14 bands, 106 irreducible k-points): 7 s on 4 vCPUs (AMD EPYC).", "Together these used 4.3 vCPU-minutes."]}}